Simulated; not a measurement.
{"formula": "Ge", "space_group": "P4_32_12", "property": "Bader charges", "method": {"name": "r²SCAN, with Bader's analysis of the density", "program": "our DFT code", "known_error": "In our tests on over 100 crystals, our DFT code's and VASP's mean charges of an element differed by 0.01 e in the median, and by about 0.3 e at most, in perchlorates, where our DFT code's match a calculation with all the electrons."}, "notes": ["A Bader charge is not an oxidation state: in a salt it's usually smaller, and in an alloy it also counts how the atoms share the space.", "Our own script averages the atoms' charges, and gives any maximum of the density on a bond between two like atoms of a non-metal or metalloid to those atoms.", "The remaining notes are on the crystal's structure and ground state.", "The measured crystal that matches it was made under high pressure, and may be only metastable at normal pressure.", "A real form can lie above another if it is made at high pressure or temperature. DFT can also misrank two forms, as r²SCAN puts rutile above anatase, and hcp Co above bcc."], "caution": "The crystal's structure or ground state is in some doubt; see the notes after the results.", "structure": {"cell": {"a": 5.948, "c": 7.09}, "sites": [["Ge", "4a", 0.0846, 0.0846, 0], ["Ge", "8b", 0.1272, 0.6692, 0.9944]], "relaxed_in": "r²SCAN", "starting_structure": "a measured one from the Crystallography Open Database"}, "values": {"mean_charges_e": {"Ge": 0.0}, "mean_basin_volumes_Å3": {"Ge": 20.9}}, "ground_state": {"method": "r²SCAN", "program": "our DFT code", "energy_above_hull_meV_per_atom": 177, "magnetic_order": "none"}, "notes_on_the_results": {"notes": ["The remaining notes are on the crystal's structure and ground state.", "Another structure of this formula, a measured one (COD 9011999) in space group Fd-3m, lies 176 meV per atom below the crystal.", "At its size, the gap in r²SCAN is typically 20 to 40% too narrow, by our tests, and can be under half the real one."]}, "run_times": {"this_property": ["Our DFT code, r²SCAN single point with Bader charges (12 atoms, 150 k-points): 14 s on 4 vCPUs (AMD EPYC)."]}}